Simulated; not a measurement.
{"property": "formation energy and charge levels of a defect in a 2D semiconductor or insulator", "host": "monolayer InSe (GaSe type)", "formula": "InSe", "defect": "Mo on a site of In", "symbol": "Mo_In", "series": ["Atoms on a site of In, in monolayer InSe, with what is put in changing", "Monolayers with Mo on the site of a cation, with the host changing"], "method": "Plane-wave PAW DFT in our DFT code, on a free-standing monolayer that repeats only in its plane, with no symmetry and no vibrations. r²SCAN+rVV10 made 71 rough relaxations in a cell of 36 sites at one k-point, from different sites, remade bonds, random moves and net spins, and from the lowest neutral shapes among 120 relaxations in a learned potential. The search had no starts from the learned potential PET-MAD. In 3,051 other cases its starts gave a neutral form over 0.1 eV (4% of a typical gap) below the other first starts' in 1.0%, and such a form of another defect in 2.4%. That test covered only neutral states. r²SCAN+rVV10 relaxed the lowest few at each charge in the main cell of 144 sites at Γ, and HSE06, which has no dispersion here, relaxed the lowest few of those, and each charge's shape at the next. r²SCAN+rVV10 also tried HSE06's lowest. rev-vdW-DF2 relaxed only r²SCAN+rVV10's lowest, or failing that HSE06's. Each of these three functionals has its own lattice, which is held. Forces were brought under 0.025 eV/Å. The charges from −2 to +2 were tried. The screened hybrid is a single point on HSE06's structure. It is r²SCAN with a share of exact exchange that follows the sheet's calculated screening, from 14% at short range to 100% at long range. Spin–orbit coupling is only in the values that name it, which are single points with any moment along the normal. Each listed charge's lowest state in the main cell was tested by our DFT code's search for lower electronic states. A charged cell is corrected to a lone defect by our own form of the dielectric-slab correction (after Komsa and others, Phys. Rev. X 4, 031044), with r²SCAN+rVV10's static polarisabilities and the far atoms' potentials.", "lab_check_and_known_error": "This kind missed its lab check for levels, sites and ionisation energies, and passed it for the type of doping. The levels were measured by tunnelling in Mo and W dichalcogenides on substrates, while these sheets are free, and are themselves uncertain by 0.1 to 0.35 eV. With spin–orbit shifts added, HSE06's one-electron levels missed 21 measured depths by 0.30 eV on average (14% of the gap, against a mark of 10%), mostly by being shallower, and ordered 87% of clearly different pairs rightly. Its charge transition levels missed 12 by 0.29 eV (15%), the screened hybrid's by 0.27 (14%), and both ordered only 55% rightly. HSE06 had the measured type of doping in 24 of 26 cases, and the site, shape or spin in 10 of 14, some of them measured on thicker crystals, and two hosts' ionisation energies missed by 3% on average. Before doubtful measurements were set aside those were 25 of 29, 10 of 15 and, for three hosts, 6%. No formation energy was checked against a measurement. In r²SCAN+rVV10, and mostly in Mo and W dichalcogenides, a cell about twice as large moved formation energies and levels by 0.02 eV on average (under 1% of the mean energy or gap), though a shallow carrier's can move by 0.2. In that functional VASP repeated 49 formation energies to 0.02 eV on average (0.7% of their mean size), and 99 levels to under 0.01 eV (0.3% of the gap). In 59 cases from across this kind, a search with three times the starts found an HSE06 state that was over 0.1 eV lower (4% of a typical gap) at 10 of 195 charges, by up to 0.85 eV, though at none in a Mo or W dichalcogenide.", "definitions": "A defect counts as named while its guests stay near their sites and no other atom leaves its own by most of a bond. Other defects of the same atoms, such as swaps, weren't searched in full. Charge transition levels are thermodynamic, between the lowest shapes and spins found at each charge, and include the weakly screened energy of charging a sheet in vacuum. Of the band gaps, only the screened hybrid's and G₀W₀'s have that energy too, so a level just beyond another method's edge (a negative depth) can be inside a free sheet's gap. The screened hybrid's depths can be a few tenths of an eV too large, as its gap is mostly wider than G₀W₀'s and lacks spin–orbit coupling. A substrate or a dielectric would narrow the gap, and make donors and acceptors shallower. A carrier spreads over the cell if its mean weight on the outer half of the atoms is over 60% of that on all. A charge that is only such a carrier isn't counted, and a method that doesn't hold a charge has no value for its levels. A defect that is positive at mid-gap acts as a donor, and one that is negative as an acceptor, while a neutral one may still be a deep trap. There two charges are given where a level lies within 0.1 eV, and a neutral defect's spread carrier counts as given up. The screening length is 2π times the in-plane polarisability. One-electron levels are Kohn–Sham eigenvalues above that method's valence band, aligned by the far atoms with no charge correction. They're among the ten bands on either side of the last filled one, less those that spread over the cell. Without spin or spin–orbit coupling each holds two electrons. HSE06's solid reservoirs have r²SCAN+rVV10's cells, which are scaled to its own minimum unless they hold layers, chains or molecules. In a limit that is rich in one of the host's elements, the monolayer sets the other's, and no further compound is considered. A method in which the monolayer is unstable against its elements has no such limits. Heights count from the bent sheet, and nearest atoms are in Å from the defect's middle, with z along the normal. Moments are Hirshfeld's. A small v is a vacancy.", "notes": ["In HSE06 the level to the charge +2 lies well inside the valence band, and isn't listed.", "At the charge -2, HSE06 didn't hold a further electron at the defect."], "host_values": {"lattice_constants_Å": {"HSE06": [4.039], "r²SCAN+rVV10": [4.007], "rev-vdW-DF2": [4.049]}, "bonds_in_HSE06_Å": {"In–Se": [2.65], "In–In": [2.8]}, "band_gap_eV": {"HSE06": 2.27, "screened hybrid": 3.18, "r²SCAN+rVV10": 2.07, "rev-vdW-DF2": 1.46, "r²SCAN+rVV10 with spin–orbit coupling": 2.05, "G₀W₀ from r²SCAN, on HSE06's structure": 3.02}, "valence_band_from_the_vacuum_eV": {"HSE06": -6.43, "screened hybrid": -6.95, "r²SCAN+rVV10": -6.27, "rev-vdW-DF2": -6.16, "r²SCAN+rVV10 with spin–orbit coupling": -6.24}, "static_screening_length_in_r²SCAN+rVV10_Å": 40.1, "carriers_trapped_by_the_perfect_sheet": {"about": "In the same cells and methods, the sheet with no defect was searched for a pair of holes or of electrons that traps itself, from joined atoms and broken bonds, and in HSE06 for a single carrier, from a few distortions. A positive depth means that they are lower trapped than in the band, and a negative one that the state is metastable. No barrier to trapping was calculated, and none of this was checked against a measurement.", "states": [{"carriers": "a hole", "structure_in_HSE06": "No bond is made or broken. The largest moment is 0.09 μB, on Se.", "transition": "(+1/0)", "above_the_valence_band_eV": {"HSE06": -0.24, "screened hybrid": 0.2}}, {"carriers": "two holes", "structure_in_HSE06": "One In lies 1.09 Å outwards from a site of In, with 3 Se at 2.52 Å. One In lies 1.09 Å outwards from a site of In, with 3 Se at 2.52 Å. Those two sites are 2.80 Å apart, one above the other.", "transition": "(+2/0)", "above_the_valence_band_eV": {"HSE06": -0.41, "screened hybrid": -0.05, "r²SCAN+rVV10": -0.74}}]}, "formation_energy_eV_per_formula_unit": {"HSE06": -1.29, "r²SCAN+rVV10": -1.2, "rev-vdW-DF2": -0.89}}, "formation_energy_when_neutral_eV": {"from bcc Mo and solid In (I4/mmm)": {"HSE06": 2.7, "r²SCAN+rVV10": 2.92, "rev-vdW-DF2": 3.06}, "on the two limits": "They are lower bounds, since a guest's own compounds with the host's elements may form first, which can raise them by several eV.", "In-rich, with Mo from bcc Mo": {"HSE06": 2.7, "r²SCAN+rVV10": 2.92, "rev-vdW-DF2": 3.06}, "Se-rich, with Mo from bcc Mo": {"HSE06": 1.41, "r²SCAN+rVV10": 1.73, "rev-vdW-DF2": 2.17}}, "charge_with_the_Fermi_level_at_mid_gap": {"HSE06": "0", "screened hybrid": "0", "r²SCAN+rVV10": "0", "rev-vdW-DF2": "+1"}, "charges_stable_within_the_gap": {"HSE06": [1, 0, -1], "screened hybrid": [1, 0, -1]}, "charge_transition_levels": [{"transition": "(+1/0)", "from_the_vacuum_eV": {"HSE06": -5.55, "screened hybrid": -5.64, "r²SCAN+rVV10": -5.44, "rev-vdW-DF2": -5.32, "r²SCAN+rVV10 with spin–orbit coupling": -5.43}, "above_the_valence_band_eV": {"HSE06": 0.89, "screened hybrid": 1.31, "r²SCAN+rVV10": 0.83, "rev-vdW-DF2": 0.84, "r²SCAN+rVV10 with spin–orbit coupling": 0.81}, "below_the_conduction_band_eV": {"HSE06": 1.38, "screened hybrid": 1.87, "r²SCAN+rVV10": 1.24, "rev-vdW-DF2": 0.62, "r²SCAN+rVV10 with spin–orbit coupling": 1.24}}, {"transition": "(0/-1)", "from_the_vacuum_eV": {"HSE06": -4.4, "screened hybrid": -4.45, "r²SCAN+rVV10": -4.31, "r²SCAN+rVV10 with spin–orbit coupling": -4.3}, "above_the_valence_band_eV": {"HSE06": 2.03, "screened hybrid": 2.49, "r²SCAN+rVV10": 1.96, "r²SCAN+rVV10 with spin–orbit coupling": 1.94}, "below_the_conduction_band_eV": {"HSE06": 0.23, "screened hybrid": 0.69, "r²SCAN+rVV10": 0.11, "r²SCAN+rVV10 with spin–orbit coupling": 0.11}}], "agreement_of_the_methods": "HSE06, r²SCAN+rVV10 and rev-vdW-DF2 agree on the sign of the formation energy from the elements, and span 0.36 eV, or 12% of the largest. HSE06, screened hybrid, r²SCAN+rVV10 and rev-vdW-DF2 disagree on its charge at mid-gap. From the vacuum, the 4 functionals' (+1/0) levels span 0.32 eV, or 14% of HSE06's gap. From the vacuum, the 3 functionals' (0/-1) levels span 0.14 eV, or 6% of HSE06's gap.", "states": [{"charge": 1, "method": "HSE06", "net_spin_μB": 2, "structure": "One Mo lies 0.33 Å outwards from a site of In, with 3 Se at 2.41 Å and 1 In at 2.83 Å.", "largest_moments_μB": ["Mo 1.72"], "Bader_charges_e": ["Mo +1.00"], "one_electron_levels_in_the_gap_eV": {"HSE06": ["1.73 (×2): up, empty, 45% on Mo, 37% on Se, 18% on In", "2.08: up, empty, 44% on Se, 32% on In, 24% on Mo", "2.05 (×2): down, empty, 51% on Mo, 25% on In, 24% on Se", "2.19 (×2): down, empty, 42% on Mo, 34% on Se, 24% on In"], "r²SCAN+rVV10 with spin–orbit coupling": ["1.32 (×2): empty", "1.54: empty", "1.60: empty", "1.75 (×2): empty", "1.78: empty", "1.96: empty"]}, "charge_correction_eV": 0.68, "nearest_atoms": ["Mo 0.00 0.00 1.72", "Se 1.97 -1.14 2.51", "Se -1.97 -1.14 2.52", "Se 0.00 2.27 2.52", "In 0.00 0.00 -1.12"]}, {"charge": 0, "method": "HSE06", "net_spin_μB": 3, "structure": "One Mo lies 0.40 Å outwards and 0.21 Å sideways from a site of In, with 3 Se at 2.49 (×2) and 2.51 Å and 1 In at 2.81 Å.", "largest_moments_μB": ["Mo 2.52", "Se 0.07", "Se 0.06", "Se 0.06"], "Bader_charges_e": ["Mo +0.91"], "one_electron_levels_in_the_gap_eV": {"HSE06": ["0.09 (×2): up, filled, 56% on Se, 29% on In, 16% on Mo", "0.70: up, filled, 45% on Mo, 41% on Se, 14% on In", "2.12: up, empty, 46% on Mo, 35% on Se, 20% on In", "0.01: down, filled, 66% on Se, 34% on In"], "r²SCAN+rVV10 with spin–orbit coupling": ["0.21 (×2): filled", "0.96: filled", "1.72: empty", "1.98: empty"]}, "nearest_atoms": ["Mo 0.00 0.00 1.85", "In 0.15 0.10 -0.95", "Se 0.26 2.38 2.53", "Se 2.21 -0.94 2.53", "Se -2.05 -1.15 2.71", "In -1.88 -3.45 1.37", "In -3.96 0.13 1.37", "In -1.86 3.59 1.41", "In 2.17 -3.38 1.40"]}, {"charge": -1, "method": "HSE06", "net_spin_μB": 4, "structure": "One Mo lies 0.35 Å outwards from a site of In, with 3 Se at 2.58 (×2) and 2.61 Å and 1 In at 2.79 Å.", "largest_moments_μB": ["Mo 3.23", "Se 0.09", "Se 0.09", "Se 0.09", "In 0.07"], "Bader_charges_e": ["Mo +0.75"], "one_electron_levels_in_the_gap_eV": {"HSE06": ["0.00: up, filled, 65% on Se, 35% on In", "0.04 (×2): up, filled, 62% on Se, 33% on In", "0.31 (×2): up, filled, 40% on Se, 39% on Mo, 20% on In", "1.27: up, filled, 51% on Mo, 35% on Se, 14% on In", "1.31: up, filled, 50% on Mo, 36% on Se, 14% on In", "0.08 (×3): down, filled, 62% on Se, 33% on In, 5% on Mo"], "r²SCAN+rVV10 with spin–orbit coupling": ["0.00: filled", "0.05 (×3): filled", "0.08 (×2): filled", "0.54 (×2): filled", "1.46: filled", "1.52: filled"]}, "charge_correction_eV": 0.67, "nearest_atoms": ["Mo 0.00 0.00 1.82", "In 0.00 -0.01 -0.97", "Se -2.12 -1.20 2.68", "Se 2.13 -1.19 2.69", "Se 0.01 2.45 2.72", "In -2.01 3.50 1.45", "In 2.02 -3.46 1.43", "In 2.03 3.51 1.44", "In -2.01 -3.48 1.42", "In 4.06 0.03 1.42", "In -4.05 0.03 1.42"], "next_states_found": [{"higher_by_eV": {"HSE06": 0.45}, "net_spin_μB": 2, "structure": "One Mo lies 0.45 Å outwards and 0.58 Å sideways from a site of In, with 3 Se at 2.43, 2.54 and 2.56 Å and 2 In at 2.80 and 3.12 Å."}]}], "run_times": ["r²SCAN+rVV10 single point in our DFT code (36 atoms): 12 s on 4 vCPUs (AMD EPYC).", "r²SCAN+rVV10 rough relaxations of the search, up to eight in turn, in our DFT code, 18 runs (36 atoms): 61 to 1,329 s each on 4 vCPUs (AMD EPYC 9755).", "relaxations with a learned potential, and not DFT (36 atoms): 4 s on one shared H100.", "r²SCAN+rVV10 single point in our DFT code, 6 runs (144 atoms): 79 to 355 s each on 16 vCPUs (AMD EPYC, AMD EPYC 9755, Intel Xeon 6975P-C).", "r²SCAN+rVV10 relaxation in our DFT code, 8 runs (144 atoms): 405 to 947 s each on 16 vCPUs (AMD EPYC 9755, Intel Xeon 6975P-C).", "HSE06 single point in our DFT code (144 atoms): 15 s on one H200.", "HSE06 relaxation in our DFT code, 13 runs (144 atoms): 25 to 43 s each on one H100.", "r²SCAN+rVV10 relaxation in our DFT code, in which at least one calculation stopped for want of memory, 2 runs (144 atoms): 378 to 451 s each on 16 vCPUs (AMD EPYC 9755).", "r²SCAN+rVV10 relaxation in our DFT code, 2 runs (144 atoms): 18 to 20 s each on one H100.", "HSE06 search for a lower electronic state in our DFT code, 4 runs (144 atoms): 52 to 71 s each on one H100.", "r²SCAN+rVV10 search for a lower electronic state in our DFT code, 4 runs (144 atoms): 740 to 1,150 s each on 16 vCPUs (AMD EPYC 9755, Intel Xeon 6975P-C, Intel Xeon Platinum 8488C).", "screened hybrid single point in our DFT code (144 atoms): 53 s on one H200.", "screened hybrid single point with a search for a lower electronic state in our DFT code, 4 runs (144 atoms): 191 to 289 s each on one H100.", "rev-vdW-DF2 single point in our DFT code (144 atoms): 48 s on 16 vCPUs (AMD EPYC).", "rev-vdW-DF2 relaxation with a search for a lower electronic state in our DFT code, 4 runs (144 atoms): 584 to 869 s each on 16 vCPUs (AMD EPYC 9755, Intel Xeon 6975P-C).", "r²SCAN+rVV10 spin–orbit single point in our DFT code (144 atoms): 18 s on one H200.", "r²SCAN+rVV10 spin–orbit single point with a search for a lower electronic state in our DFT code, 4 runs (144 atoms): 55 to 109 s each on one H100."]}